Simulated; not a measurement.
{"formula": "TlAtBr2", "space_group": "R-3m", "property": "band gap", "method": {"name": "HSE06, without phonons or spin–orbit coupling, but for the values that name the coupling", "program": "dft", "known_error": "In our tests on ten halides of Tl or Pb, HSE06 without spin–orbit coupling missed the measured gap by 0.3 eV on average, either way."}, "notes": ["The change that spin–orbit coupling makes to the gap is from HSE06 made self-consistent with it.", "In our tests on five halides of Tl or Pb, HSE06's gap with the coupling was 0.4 to 1.0 eV narrower than the measured one.", "Coordinates of k are in the reciprocal axes of the conventional cell.", "The remaining notes are on the crystal's structure and ground state.", "Nearly all the compounds of At from which the hull is built are copies of like elements' compounds, so a missing competing phase is likelier than usual.", "Spin–orbit coupling, left out unless a result names it, is strong in At. In our r²SCAN tests it raised four astatides' formation energies by 0.2 eV per At atom, lowered KAtF₄'s by as much, and narrowed the astatides' gaps by up to 0.9 eV."], "caution": "The crystal's structure or ground state is in some doubt; see the notes after the results.", "structure": {"cell": {"a": 4.795, "c": 27.172}, "sites": [["Tl", "3a", 0, 0, 0], ["At", "3b", 0, 0, 0.5], ["Br", "6c", 0, 0, 0.3974]], "relaxed_in": "r²SCAN+rVV10", "starting_structure": "a guess, made by putting other elements into another crystal's structure, with its cell estimated from like compounds, by learned potentials and a fit to DFT's volumes"}, "values": {"band_gap_eV": 2.18, "gap_type": "indirect", "valence_top_at": "zone-boundary point k = (0, 0, 1.5)", "conduction_bottom_at": "zone-boundary point k = (0, 0.5, 1)", "least_direct_gap_eV": 2.54, "least_direct_gap_at": "zone-boundary point k = (0, 0.5, 1)", "band_gap_with_spin_orbit_eV": 1.65, "least_direct_gap_with_spin_orbit_eV": 2.49}, "ground_state": {"method": "r²SCAN+rVV10", "program": "dft", "energy_above_hull_meV_per_atom": 86, "band_gap_eV": 1.49, "band_gap_with_spin_orbit_eV": 0.98, "magnetic_order": "none"}, "notes_on_the_results": {"notes": ["The remaining notes are on the crystal's structure and ground state.", "The crystal's relaxation moved far from the starting structure."]}, "run_times": {"this_property": ["HSE06 single point with band energies, 2 runs (4 atoms, bands at 2 k-points): 21 s (25 k-points) and 29 s (100 k-points) on 16 vCPUs (Intel Xeon).", "HSE06+SOC single point with band energies (4 atoms, 25 k-points, bands at 2 k-points): 56 s on 16 vCPUs (Intel Xeon).", "Together these used 28 vCPU-minutes."]}}